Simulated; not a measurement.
{"formula": "KAgCeF6", "space_group": "P-3", "property": "spin–orbit splittings at the band edges", "method": {"name": "r²SCAN with spin–orbit coupling", "program": "dft", "known_error": "In our tests on 11 semiconductors with no atom heavier than tellurium, r²SCAN's split-off energies were typically 5% under the measured ones (in Carrier and Wei, arXiv:cond-mat/0403409), while its gaps are usually too narrow, and its spin splittings have had only one test against measurement (Sakano et al., arXiv:1205.3005)."}, "notes": ["The bands, and so the gap, were made self-consistent with spin–orbit coupling, with no atom moved.", "The crystal has an inversion, which with time reversal keeps every level twofold, so no band's spins are split.", "The remaining notes are on the crystal's structure and ground state.", "r²SCAN puts Cu's and Ag's filled d levels too high, so such a compound's gap is typically 1 to 2 eV too narrow, and can close."], "values": {"r²SCAN_gap_without_the_coupling_eV": 0.91, "r²SCAN_gap_with_the_coupling_eV": 0.68, "valence_top_at": "Γ", "conduction_bottom_at": "Γ", "valence_spin_splitting_meV": 0, "valence_spin_splitting_coefficient_α_eV_Å": 0, "conduction_spin_splitting_meV": 0, "conduction_spin_splitting_coefficient_α_eV_Å": 0}, "structure": {"cell": {"a": 6.379, "c": 7.599}, "sites": [["K", "2d", "1/3", "2/3", 0.112], ["Ag", "2c", 0, 0, 0.3011], ["Ce", "2d", "1/3", "2/3", 0.6172], ["F", "6g", 0.0835, 0.3982, 0.4038], ["F", "6g", 0.1121, 0.3922, 0.8168]], "relaxed_in": "r²SCAN", "starting_structure": "a guess, made by putting other elements into another crystal's structure, and relaxing or resizing it with learned potentials"}, "ground_state": {"method": "r²SCAN", "program": "dft", "energy_above_hull_meV_per_atom": 0, "magnetic_order": "none"}, "notes_on_the_results": {"notes": ["Without the coupling, neither edge is a threefold level that lies clear of the other bands, so no split-off energy is given."]}, "run_times": {"this_property": ["r²SCAN+SOC single point with band energies (18 atoms, 72 k-points, with a search for the band edges over many further k-points): 28 s on 16 vCPUs (Intel Xeon)."]}}